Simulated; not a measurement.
{"formula": "Na4Ga3Ge3O12Br", "space_group": "P-43n", "property": "lattice thermal conductivity", "of": {"temperature_K": 300}, "method": {"name": "the phonons' Boltzmann equation with three-phonon, four-phonon and isotope scattering, and wave-like tunnelling between branches, on forces from r²SCAN", "program": "The DFT code, phono3py 4.13 and FourPhonon 1.3, with our own scripts for the force constants", "known_error": "In our test of r²SCAN near 300 K on 44 crystals that are bonded in three dimensions, it lay typically 13% above single crystals' measured values and 50% above polycrystals', and one in ten was off by a factor of 2."}, "notes": ["The crystal is taken as perfectly ordered, and any mixing of its elements on one kind of site, as in a solid solution, would usually lower the conductivity, and greatly if their masses differ widely.", "The conductivity is a mean over directions, for the perfect lattice as it is at 0 K, whether or not that survives to this temperature.", "The force constants were fitted to the forces in 32 randomly displaced supercells, with Born charges found by perturbation theory with r²SCAN.", "The strongest bonds set the cubic forces' share, which says little of a loosely held atom.", "The carriers' medians are weighted by the heat that each mode carries, and that of the free path needn't be the product of the other two. These medians follow whichever modes still carry the heat, so more scattering can raise them.", "Branches are counted from the lowest at each wavevector.", "The phonons' mesh has 125 wavevectors, and a listed mode's share of the heat is that of all its equivalent wavevectors together. The modes nearest Γ also stand for the longer waves that the mesh misses, so their shares, and those of the lowest frequencies, depend on the mesh.", "Tunnelling between branches is in the conductivity, and is left out of the shares of the heat and of the medians.", "Wavevectors q are in the reciprocal axes of the conventional cell.", "The remaining notes are on the crystal's structure and ground state.", "The gap in r²SCAN is typically 20 to 30% too narrow, by our tests."], "values": {"conductivity_W_per_m_K": 3.2, "isotopically_pure_conductivity_W_per_m_K": 3.3, "conductivity_in_100_nm_grains_W_per_m_K": 2.0, "frequency_below_which_heat_is_carried_in_100_nm_grains_cm-1": {"50%": 44, "90%": 140}, "percent_of_heat_by_the_lowest_three_branches_in_100_nm_grains": 55, "lattice_thermal_diffusivity_mm2_per_s": 1.7, "isochoric_heat_capacity_MJ_per_m3_K": 1.89, "heat_carriers": {"median_free_path_nm": 58, "median_speed_km_per_s": 2.4, "median_lifetime_ps": 22, "percent_of_heat_capacity_that_carries_half_the_heat": 0.44}, "frequency_below_which_heat_is_carried_cm-1": {"50%": 34, "90%": 100}, "percent_of_heat_by_frequency_cm-1": {"0 to 20": 22, "20 to 40": 38, "40 to 60": 20, "60 to 80": 6, "80 to 100": 5, "100 to 120": 2, "120 to 140": 2, "140 to 160": 1, "over 160": 4}, "percent_of_heat_by_branch": {"1": 30, "2": 31, "3": 9, "4": 8, "5": 0, "6": 1, "7 to 138": 20}, "modes_that_carry_the_most_heat": [{"branch": 1, "at": "q = (1/5, 0, 0)", "equivalent_wavevectors": 6, "frequency_cm-1": 19, "speed_km_per_s": 2.6, "lifetime_ps": 94, "percent_of_heat": 11.1}, {"branch": 2, "at": "q = (1/5, 0, 0)", "equivalent_wavevectors": 6, "frequency_cm-1": 19, "speed_km_per_s": 2.6, "lifetime_ps": 94, "percent_of_heat": 11.1}, {"branch": 3, "at": "q = (1/5, 0, 0)", "equivalent_wavevectors": 6, "frequency_cm-1": 34, "speed_km_per_s": 4.6, "lifetime_ps": 22, "percent_of_heat": 7.8}, {"branch": 1, "at": "q = (1/5, 1/5, 0)", "equivalent_wavevectors": 12, "frequency_cm-1": 21, "speed_km_per_s": 2.0, "lifetime_ps": 59, "percent_of_heat": 6.9}, {"branch": 2, "at": "q = (1/5, 1/5, 0)", "equivalent_wavevectors": 12, "frequency_cm-1": 28, "speed_km_per_s": 2.4, "lifetime_ps": 41, "percent_of_heat": 6.8}, {"branch": 4, "at": "q = (1/5, 1/5, 0)", "equivalent_wavevectors": 12, "frequency_cm-1": 51, "speed_km_per_s": 4.6, "lifetime_ps": 10, "percent_of_heat": 6.2}, {"branch": 1, "at": "q = (2/5, 1/5, 0)", "equivalent_wavevectors": 24, "frequency_cm-1": 36, "speed_km_per_s": 2.1, "lifetime_ps": 23, "percent_of_heat": 4.7}, {"branch": 2, "at": "q = (1/5, 1/5, 1/5)", "equivalent_wavevectors": 8, "frequency_cm-1": 28, "speed_km_per_s": 2.2, "lifetime_ps": 39, "percent_of_heat": 3.2}], "heat_capacity_weighted_anharmonic_linewidth_percent_of_frequency": 2.4, "cubic_forces_at_classical_thermal_displacements_percent_of_harmonic": 17, "four_phonon_percent_of_heat_carrying_phonons_scattering": 14, "tunnelling_percent_of_conductivity": 13}, "structure": {"cell": {"a": 9.176}, "sites": [["Na", "8e", 0.1768, 0.1768, 0.1768], ["Ga", "6c", 0.25, 0.5, 0], ["Ge", "6d", 0.25, 0, 0.5], ["O", "24i", 0.0787, 0.3604, 0.6467], ["Br", "2a", 0, 0, 0]], "relaxed_in": "r²SCAN", "starting_structure": "a calculated one from the Materials Cloud three-dimensional crystals database, as copied in the data set Massive Atomic Diversity"}, "ground_state": {"method": "r²SCAN", "program": "dft", "energy_above_hull_meV_per_atom": 0, "magnetic_order": "none"}, "notes_on_the_results": {"notes": ["The conductivity would be 15% higher without four-phonon scattering, and unchanged in the relaxation-time approximation.", "Our own correction for the longest sound waves, which phono3py's mesh samples poorly, gives 19% of the conductivity.", "The grains' walls are taken to scatter every phonon. The conductivity in grains includes 0.42 W/(m K) of tunnelling, which was calculated again with the walls' scattering added to the modes' widths.", "Tunnelling isn't calculated again for the mean values without four-phonon scattering and with one isotope of each element, but is held at 0.42 W/(m K).", "By the fitted force constants, the lowest optical mode at Γ is 54 cm⁻¹, with 77% of its kinetic energy on Br and 17% on Na; and the lowest mode of the waves that double the cell, at M, is 40 cm⁻¹, with 43% of its kinetic energy on Br, 17% on O, 16% on Ge, 13% on Na and 11% on Ga. Under 40 cm⁻¹ the fit can be off by tens of cm⁻¹, and can hide a weak instability. A mode can be low because its atoms are heavy, so these shares needn't show which atom is held most loosely.", "A separate calculation of its harmonic spectrum, by frozen waves, found no imaginary mode at its own wavevectors."]}, "run_times": {"this_property": ["Drawing of randomly displaced supercells: 3 s on 4 vCPUs (AMD EPYC).", "r²SCAN single point, 36 runs: from 11 s (138 atoms, 1 k-point) to 70 s (230 atoms, 4 k-points) on 16 vCPUs (AMD EPYC), summing to 17 min.", "r²SCAN DFPT permittivity and Born charges with their ground state (46 atoms, 3×3×3 k-mesh, further k-points of its own for the field's response): 32 s on 16 vCPUs (AMD EPYC).", "phono3py and FourPhonon, phonon Boltzmann transport with three-phonon scattering and randomly sampled four-phonon processes, after a fit of force constants to given forces (46 atoms, 125 three-phonon q-points): 3.0 min on 16 vCPUs (AMD EPYC).", "Together these used 5.5 vCPU-hours."]}}